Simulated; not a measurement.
{"formula": "Hf3SnO8", "space_group": "P2", "property": "point defect", "of": {"defect": "Hf vacancy", "site": ["Hf", "1a", 0, 0, 0]}, "method": {"name": "HSE06 supercell at one k-point, with the atoms held where r²SCAN left them after a search in PBEsol, and corrected for its size", "program": "VASP 6.6.1, with our DFT code for the band gap and the permittivities, and pydefect 0.10.1 for the correction", "known_error": "This sort of defect wasn't checked systematically, but donors' levels deeper than 0.1 eV were 0.3 eV from measured ones on average, and anion vacancies' 0.5 eV; it binds localised holes less deeply than our study in r²SCAN, by up to 2 eV in the widest gaps."}, "notes": ["Only the nearest neighbours are listed, so longer bonds may be left out.", "The remaining notes are on the crystal's structure and ground state.", "The gap in r²SCAN is typically 20 to 30% too narrow, by our tests."], "caution": "Some of these results are doubtful; see the notes after them.", "structure": {"cell": {"a": 4.882, "b": 5.728, "c": 5.217, "beta": 90.51}, "sites": [["Hf", "1a", 0, 0, 0], ["Hf", "1b", 0, 0.6424, 0.5], ["Hf", "1c", 0.5, 0.4998, 0], ["Sn", "1d", 0.5, 0.1474, 0.5], ["O", "2e", 0.2208, 0.7115, 0.83], ["O", "2e", 0.231, 0.9239, 0.329], ["O", "2e", 0.2729, 0.4225, 0.3251], ["O", "2e", 0.2752, 0.2105, 0.8249]], "relaxed_in": "r²SCAN", "starting_structure": "a calculated one from the Materials Project"}, "values": {"host_band_gap_eV": 5.51, "stable_charges": null, "transition_levels": [{"charges": "+4/+3", "above_valence_band_eV": 0.08, "below_conduction_band_eV": 5.43}, {"charges": "+3/+1", "above_valence_band_eV": null, "below_conduction_band_eV": null}, {"charges": "+1/-1", "above_valence_band_eV": 1.75, "below_conduction_band_eV": 3.75}, {"charges": "-1/-4", "above_valence_band_eV": 2.08, "below_conduction_band_eV": 3.43}]}, "ground_state": {"method": "r²SCAN", "program": "our DFT code", "energy_above_hull_meV_per_atom": 34, "magnetic_order": "none"}, "notes_on_the_results": {"notes": ["Charges from +4 to −4 were calculated, in a supercell of 96 atoms whose images lie 11.3 Å apart. There, at one mean-value k-point, away from Γ, VASP relaxed 83 defect structures with PBEsol, and then, with r²SCAN, the best at each charge that the defect held. A relaxation stops, often at its first step in the second functional, once it is predicted to gain under 4 meV more in the first or 8 meV in the second, and that gain is counted. One that runs out of steps may have up to 50 meV left. The size correction (after Kumagai and Oba) uses a static permittivity of 17 to 21 by axis. Of three sites it is on the one that is lowest at a charge of −4, by 0.10 and 0.15 eV in PBEsol. Its other charges were started only there, and on another site its levels may differ.", "VASP then ran HSE06 on nine of the defect's structures and on the perfect cell, with the atoms held. Those are the states that were stable in r²SCAN or might become so, and the hybrid hasn't tested any other charge. The valence-band top is the perfect cell's highest level, moved by r²SCAN's step from its k-point to the true top, and the gap of 5.5 eV is HSE06's by our DFT code. These values leave out spin–orbit coupling, which hardly changes the ground state's gap.", "The study in r²SCAN has these doubts. The closed shell at a charge of +2 came out unstable beside a stable open one, from whose structure it wasn't started. So a lower form or spin of it may have been missed, and its energy and levels aren't settled. With the Fermi level at the conduction-band bottom, Sn on Hf's site and a distant vacancy of Sn together cost 1.9 eV less, so there this vacancy may turn into such a pair. By this method a hole also traps itself in the perfect crystal, by 0.74 eV, so no more than the rest of its depth binds it to the defect. The hybrid ran only on its structures, so a level beside a charge of +2 isn't settled here either.", "As the Fermi level rises through the gap, the defect's charge seems to go from +4 to +3, then +1, then −1, then −4. (+4/+3) lies 0.08 eV above the valence-band top and 5.43 eV below the conduction-band bottom. (+3/+1) isn't settled, and came out 1.31 eV above the valence-band top and 4.20 eV below the conduction-band bottom. It takes more than one electron at once (negative U), and there the charge +2 lies 0.98 eV higher. (+1/−1) lies 1.75 eV above the valence-band top and 3.75 eV below the conduction-band bottom. It takes more than one electron at once, but there the charge 0 lies 0.06 eV higher, so near that a negative U isn't shown. (−1/−4) lies 2.08 eV above the valence-band top and 3.43 eV below the conduction-band bottom. It takes more than one electron at once (negative U), and there the charge −2 lies 0.25 eV higher and −3 lies 0.04 eV higher.", "Counting from the valence-band top, the study from r²SCAN's energies, in the same gap, has (+4/+3) at 0.61 eV; (+3/+1) at 1.11 eV; (+1/−3) at 1.81 eV; (−3/−4) at 2.31 eV. That study's energy at a charge of −3 isn't plain r²SCAN's, whose self-interaction tends to spread a carrier. The trapped hole's energy is taken from its orbital, as calculated in the same structure without that carrier. Not all of that study's levels are settled.", "At a charge of −4, its 6 nearest O (at first 2.03 to 2.17 Å away) move by 0.2 to 0.4 Å outwards. At a charge of −1, with one unpaired electron and 75% of the atoms' spin on one O, one O atom nearby moves 2.1 Å, into the empty site, and then has 1 O at 1.36 Å. At a charge of +1, with one unpaired electron and 86% of the atoms' spin on three O, one O atom nearby moves 2.3 Å, into the empty site, and then has 1 O at 1.24 Å. At a charge of +3, with one unpaired electron and 64% of the atoms' spin on one O, one O atom nearby moves 1.9 Å, into the empty site, and then has 2 O at 1.45 Å, while one other O atom moves 1.4 Å, and 5 atoms have between them formed 3 O–O bonds of 1.37 to 1.45 Å. At a charge of +4, one O atom nearby moves 1.9 Å, into the empty site, and then has 2 O at 1.41 Å, while one other O atom moves 1.8 Å, and 5 atoms have between them formed 3 O–O bonds of 1.33 to 1.41 Å.", "At a charge of +4, HSE06 leaves a force of 1.9 eV/Å, net of any in the perfect cell, on an atom, so that state might gain up to some tenths of an eV by relaxing. With self-interaction taken out, the study in r²SCAN traps a hole 2.31 eV from the valence-band top, at a charge of −3. Methods can differ by half an eV or more on such a carrier, even on one structure.", "At a charge of −2 or above, the vacancy's holes can bond the anions around it in many ways. So further starting structures brought those anions together, or moved one towards the empty site. The most promising new structures, if any, were also relaxed in r²SCAN, and count where it finds them clearly lower. A still lower one isn't ruled out. That near the valence-band top, and at so high a charge, (+4/+3) may not lie in the gap at all, given the error of the correction for the cell's size.", "In the study in r²SCAN, the last hole at a charge of +4 is bound hardly more deeply, if at all, than one that traps itself in the perfect crystal, which gains 0.74 eV with its self-interaction avoided. So it may belong or pass to the host, and that charge may not be stable. HSE06 often makes so wide a gap too narrow, by a few tenths of an eV or, in the widest, by over 2 eV, so levels may lie further from one edge or both than is given, and one just inside the true gap may be missed."]}, "run_times": {"this_property": ["Our DFT code, r²SCAN single point (12 atoms, 72 k-points): 16 s on 4 vCPUs (Intel Xeon Platinum 8488C).", "Our DFT code, HSE06 single point with band energies (12 atoms, 36 k-points, bands at 2 k-points): 48 s on 16 vCPUs (AMD EPYC).", "Our DFT code, r²SCAN single point with band energies (12 atoms, 128 k-points, bands at 4 k-points): 18 s on 4 vCPUs (Intel Xeon 6975P-C).", "Our DFT code, r²SCAN DFPT Γ-point phonons, permittivity and Born charges with their ground state (12 atoms, 72 k-points, further k-points of its own for the field's response): 28 s on 16 vCPUs (AMD EPYC).", "pydefect, finite-size charge corrections, 96 runs: 2 to 3 s each on 4 vCPUs, summing to 3.3 min.", "Its runs, timed or not, include those on the perfect crystal, and the semilocal search for the defect's structures."]}}